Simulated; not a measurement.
{"formula": "Zn(HSO4)2", "space_group": "P2_1/c", "property": "effective masses", "method": {"name": "r²SCAN without spin–orbit coupling or phonons, as the bare bands' conductivity masses, averaged over each edge's carriers at 300 K", "program": "The DFT code and BoltzTraP2 26.3.1", "known_error": "We have no test on bands as narrow as its holes', whose masses depend strongly on the functional, and whose real carriers often hop as small polarons, while in our tests the electrons' masses of 12 semiconductors were 8% off HSE06's."}, "notes": ["A carrier's mass is the harmonic mean over directions.", "The distance to the next band is the least at one k-point, among the states within 0.1 eV of the edge.", "The remaining notes are on the crystal's structure and ground state.", "The gap in r²SCAN is typically 20 to 30% too narrow, by our tests."], "structure": {"cell": {"a": 4.888, "b": 8.324, "c": 8.061, "beta": 117.83}, "sites": [["Zn", "2a", 0, 0, 0], ["H", "4e", 0.4257, 0.018, 0.6481], ["S", "4e", 0.3296, 0.6785, 0.2778], ["O", "4e", 0.0664, 0.6278, 0.3027], ["O", "4e", 0.3029, 0.6522, 0.7208], ["O", "4e", 0.3175, 0.5869, 0.1063], ["O", "4e", 0.3737, 0.1469, 0.0585]], "relaxed_in": "r²SCAN", "starting_structure": "a calculated one from the Materials Project"}, "values": {"electron_mass_mₑ": 0.56, "electron_masses_by_direction_mₑ": {"along b": 0.5, "at 2° from the normal to the bc plane": 0.55, "at 2° from c": 0.66}, "electron_density_of_states_mass_mₑ": 0.56, "effective_density_of_conduction_states_at_300_K_per_cm3": 1e+19, "conduction_bottom_at": "Γ", "distance_to_the_next_conduction_band_eV": 1.94, "hole_mass_mₑ": 3.2, "hole_masses_by_direction_mₑ": {"along b": 2.6, "at 15° from a": 2.6, "at 15° from the normal to the ab plane": 6.2}, "hole_density_of_states_mass_mₑ": 3.1, "effective_density_of_valence_states_at_300_K_per_cm3": 1.4e+20, "valence_top_at": "Γ", "distance_to_the_next_valence_band_eV": 0.09}, "ground_state": {"method": "r²SCAN", "program": "dft", "energy_above_hull_meV_per_atom": 0, "magnetic_order": "none"}, "run_times": {"this_property": ["r²SCAN single point with band energies, 5 runs (26 atoms, 36 k-points): from 8 s (bands at 65 k-points) to 21 s (bands at 277 k-points) on 16 vCPUs (AMD EPYC), summing to 78 s.", "BoltzTraP2, band interpolation and Boltzmann transport (26 atoms, 7 bands, 570 irreducible k-points): 8 s on 4 vCPUs (Intel Xeon).", "Together these used 21 vCPU-minutes."]}}